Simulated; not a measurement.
{"formula": "SrPaNb2O8", "space_group": "I-4", "property": "magnetic ground state among collinear orders", "method": {"name": "r²SCAN", "program": "dft", "known_error": "On compounds of Ce, Yb and the actinides in our tests, it told rightly whether a magnet has a net moment or is an antiferromagnet in 29 of 41, and gave moments to 30 of 43 that have no magnetic order. Its competing phases and elements may have used any of our builds. Put on one zero, their energies agreed within 0.13 meV per atom in nine of ten, but about one magnetic run in fifty ended in another state."}, "notes": ["The moments are spins alone, and a site's is that within a sphere whose radius is about 0.4 of its atom's shortest bond.", "The values with spin–orbit coupling rest on a further run, with no atom moved and the spins started along c. All the others leave it out.", "Few compounds of Pa have been made, so a missing competing phase is likelier than usual.", "A partly filled 5f shell has several states in r²SCAN, and a calculation can end in one that is up to 0.1 eV per atom above the lowest, with another gap and another ranking of the magnetic orders.", "The moments on protactinium are the spins alone, without the orbital moment, which opposes the spin and is usually as large or larger. The real moments on protactinium, and their order, may be quite different, or they may vanish.", "r²SCAN puts the filled 5f levels of protactinium too high and the empty ones too low, so the real gap may be much wider than r²SCAN's, as it was by 1.5 to 2 eV in our tests of three dioxides.", "With spin–orbit coupling a gap in r²SCAN is usually too narrow, so it needn't be nearer the real one than the gap without."], "caution": "Some of these results are doubtful; see the notes after them.", "values": {"magnetic_order": "antiferromagnetic", "kind_of_order_is_decided_in_this_method": true, "net_moment_μB_per_formula_unit": 0.0, "site_moments_μB": {"Pa": [0.8, -0.8]}, "with_spin_orbit": {"sizes_of_spin_moments_μB": {"Pa": 0.72}}, "without_it_on_the_same_k_points": {"sizes_of_spin_moments_μB": {"Pa": 0.8}}, "list_of_orders": [{"order": "the ground state's order (spins opposed in all of the Pa–Pa pairs at 5.34 Å and half at 6.85 Å)", "energy_meV_per_magnetic_atom": -1.1}, {"order": "spins opposed in half of the Pa–Pa pairs at 5.34 Å and half at 6.85 Å", "energy_meV_per_magnetic_atom": -0.4}, {"order": "parallel spins", "energy_meV_per_magnetic_atom": 0}, {"order": "spins opposed in none of the Pa–Pa pairs at 5.34 Å and all at 6.85 Å", "energy_meV_per_magnetic_atom": 0.7}]}, "structure": {"cell": {"a": 5.343, "c": 11.432}, "sites": [["Sr", "2a", 0, 0, 0], ["Pa", "2c", 0, 0.5, 0.25], ["Nb", "2b", 0, 0, 0.5], ["Nb", "2d", 0, 0.5, 0.75], ["O", "8g", 0.156, 0.2446, 0.4084], ["O", "8g", 0.1786, 0.7449, 0.8316]], "relaxed_in": "r²SCAN", "starting_structure": "a calculated one from the Alexandria database"}, "ground_state": {"method": "r²SCAN", "program": "dft", "energy_above_hull_meV_per_atom": 56}, "notes_on_the_results": {"notes": ["By their coarse meshes of k-points, the list's energies can be several meV off.", "Spins are opposed in all of the Pa–Pa pairs at 5.34 Å and in half at 6.85 Å. The spins form alternating (110) layers, 3.8 Å apart.", "This is the lowest state found from five collinear starts. The list's distances and energies, per Pa, are from rougher runs with fewer k-points, on the structure relaxed from parallel spins. With the full k-points, and relaxed only where that promised a gain, this state lies 1.1 meV per Pa below parallel spins. Relaxing this order promised next to no gain, so its structure is the one to which the parallel start relaxed. The list leaves out the state without moments, which lies at +440."]}}